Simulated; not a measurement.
{"formula": "ScPdAs", "space_group": "P2_1/m", "property": "relaxed structure and formation energy", "method": {"name": "r²SCAN", "program": "dft", "known_error": "On compounds other than oxides and halides in our tests, it missed measured formation enthalpies by 0.06 eV per atom and volumes by 1.6% on average. Its competing phases and elements may have used any of our builds. Put on one zero, their energies agreed within 0.13 meV per atom in nine of ten, but about one magnetic run in fifty ended in another state."}, "notes": ["A learned potential took the relaxation's first steps, and DFT finished it. No distortion of lower symmetry was looked for, except any that an order of spins or orbitals brings, so the crystal may be unstable against one.", "The hull is built from a list of measured and predicted phases of these elements, in the same method. Most of those were relaxed by a learned potential and then loosely by DFT, which in a few left the potential's cell as it was.", "In our tests the cohesive energies of 22 transition metals missed by 0.4 eV per atom on average, and a compound carries its elements' errors in proportion.", "The states at the Fermi level are averaged over about 0.1 eV.", "A label such as Sc1 counts that element's sites, in the structure's order.", "The formation energy is relative to hcp Sc (ferromagnetic in r²SCAN, unlike the real metal; the moments lower that metal by about 40 meV per Sc atom), fcc Pd (ferromagnetic in r²SCAN, unlike the real metal; the moments lower that metal by about 10 meV per Pd atom) and black As (not its usual form)."], "caution": "Some of these results are doubtful; see the notes after them.", "values": {"formation_energy_eV_per_atom": -1.208, "energy_above_hull_meV_per_atom": 0, "cohesive_energy_eV_per_atom": 4.87, "band_gap_eV": 0.0, "states_at_fermi_level_per_eV_per_atom": 0.12, "unenhanced_sommerfeld_coefficient_mJ_per_K2_per_mol_of_atoms": 0.29, "density_g_per_cm3": 7.33, "volume_Å3_per_atom": 17.08, "magnetic_order": "none", "dimensions_of_bonding": 3, "is_polar": false, "nearest_neighbours_Å": {"Pd–As": 2.51, "Sc–As": 2.74}, "neighbours": {"Sc1": "5 As (1 at 2.75, 2 at 2.76 and 2 at 2.83 Å), 5 Pd (2 at 2.97, 2 at 3.07 and 1 at 3.32 Å) and 5 Sc (3 at 3.50, 1 at 3.55 and 1 at 3.56 Å)", "Sc2": "5 As (1 at 2.74, 2 at 2.76 and 2 at 2.84 Å), 6 Pd at 2.98 to 3.40 Å and 4 Sc (1 at 3.54, 2 at 3.55 and 1 at 3.56 Å)", "Sc3": "5 As (1 at 2.83, 2 at 2.84 and 2 at 2.85 Å), 7 Pd (3 at 3.01, 2 at 3.05 and 2 at 3.14 Å) and 3 Sc (1 at 3.50, 1 at 3.54 and 1 at 3.55 Å)", "Pd1": "4 As (1 at 2.53, 1 at 2.54 and 2 at 2.59 Å), 1 Pd at 2.92 Å and 6 Sc (2 at 2.97, 2 at 3.13 and 2 at 3.14 Å) [PdAs₄ tetrahedron, angles 98 to 116°]", "Pd2": "4 As (1 at 2.51, 2 at 2.63 and 1 at 2.71 Å), 3 Pd (2 at 2.89 and 1 at 2.92 Å) and 5 Sc (1 at 2.98, 2 at 2.99 and 2 at 3.05 Å) [PdAs₄ tetrahedron, angles 96 to 119°]", "Pd3": "4 As (1 at 2.52, 2 at 2.58 and 1 at 2.72 Å), 2 Pd at 2.89 Å and 6 Sc (3 at 3.01, 2 at 3.07 and 1 at 3.32 Å) [PdAs₄ tetrahedron, angles 98 to 117°]", "As1": "4 Pd (1 at 2.54, 2 at 2.58 and 1 at 2.72 Å) and 5 Sc (1 at 2.75, 2 at 2.76 and 2 at 2.85 Å)", "As2": "3 Pd (1 at 2.51, 1 at 2.52 and 1 at 2.53 Å) and 6 Sc (2 at 2.83 and 4 at 2.84 Å) [AsPd₃Sc₆ tricapped trigonal prism]", "As3": "5 Pd (2 at 2.59, 2 at 2.63 and 1 at 2.71 Å) and 4 Sc (1 at 2.74, 2 at 2.76 and 1 at 2.83 Å)"}, "lowest_mixture_of_other_formulas": [{"formula": "ScAs", "space_group": "Fm-3m", "share_of_atoms": 0.533, "formation_energy_eV_per_atom": -1.593, "structure_is_from": "the Materials Project"}, {"formula": "ScPd5As", "space_group": "P4/mmm", "share_of_atoms": 0.467, "formation_energy_eV_per_atom": -0.733, "structure_is_from": "Alexandria"}], "energy_above_that_mixture_meV_per_atom": -16}, "structure": {"cell": {"a": 6.748, "b": 3.917, "c": 11.634, "beta": 90.33}, "sites": [["Sc", "2e", 0.0405, 0.25, 0.1224], ["Sc", "2e", 0.1689, 0.25, 0.4196], ["Sc", "2e", 0.5453, 0.25, 0.2094], ["Pd", "2e", 0.1177, 0.25, 0.7101], ["Pd", "2e", 0.4977, 0.25, 0.5911], ["Pd", "2e", 0.6382, 0.25, 0.9565], ["As", "2e", 0.2399, 0.25, 0.9169], ["As", "2e", 0.7502, 0.25, 0.7501], ["As", "2e", 0.763, 0.25, 0.4176]], "relaxed_in": "r²SCAN", "before_relaxation": {"source": "a calculated one from the Alexandria database", "space_group": "P2_1/m", "cell": {"a": 6.771, "b": 3.949, "c": 11.679, "beta": 90.33}, "sites": [["Sc", "2e", 0.0391, 0.25, 0.1219], ["Sc", "2e", 0.1667, 0.25, 0.4192], ["Sc", "2e", 0.543, 0.25, 0.2096], ["Pd", "2e", 0.1199, 0.25, 0.7081], ["Pd", "2e", 0.499, 0.25, 0.5913], ["Pd", "2e", 0.6404, 0.25, 0.9576], ["As", "2e", 0.2414, 0.25, 0.916], ["As", "2e", 0.7526, 0.25, 0.7505], ["As", "2e", 0.7606, 0.25, 0.4184]]}}, "notes_on_the_results": {"notes": ["Through its 5 As, Sc1 shares edges with 7 Sc and 5 Pd, and corners with 8 Sc (Sc–As–Sc 135 to 139°) and 8 Pd. Through its 5 As, Sc2 shares edges with 6 Sc and 6 Pd, and corners with 7 Sc (Sc–As–Sc 121 to 138°) and 9 Pd. Through its 5 As, Sc3 shares edges with 5 Sc and 7 Pd, and corners with 11 Sc (Sc–As–Sc 121 to 139°) and 5 Pd. Through its 4 As, Pd1 shares edges with 7 Sc and 1 Pd, and corners with 5 Sc and 11 Pd (Pd–As–Pd 98 to 139°). Through its 4 As, Pd2 shares edges with 5 Sc and 3 Pd, and corners with 8 Sc and 8 Pd (Pd–As–Pd 96 to 139°). Through its 4 As, Pd3 shares edges with 6 Sc and 2 Pd, and corners with 9 Sc and 7 Pd (Pd–As–Pd 99 to 130°).", "Another structure of this formula, one from OQMD in space group Pnma, lies 4 meV per atom below the crystal, which counts as a tie, and has nearly the same volume.", "No lower state came from starting with parallel spins.", "It has no gap, as the valence and conduction bands overlap, by at least 0.28 eV."]}, "run_times": {"relaxation_and_ground_state": ["The learned potential PET-MAD, first guess at the structure, which DFT may not use (18 atoms): 6 s on 4 vCPUs (AMD EPYC).", "r²SCAN single point (18 atoms, 30 k-points, spin-polarised): 38 s on 4 vCPUs (Intel Xeon).", "r²SCAN single point, 4 runs (18 atoms): from 7 s (135 k-points, light settings) to 21 s (270 k-points) on 16 vCPUs, summing to 61 s.", "r²SCAN relaxation (18 atoms, 120 k-points, 5 steps): 25 s on 16 vCPUs (Intel Xeon).", "r²SCAN single point with band energies, 3 runs (18 atoms, 150 k-points): from 22 s (bands at 49 k-points) to 30 s (bands at 212 k-points) on 16 vCPUs (Intel Xeon), summing to 79 s.", "Together these used 47 vCPU-minutes."]}}